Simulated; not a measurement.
{"formula": "CaYCuS3", "space_group": "Cmcm", "property": "lattice thermal conductivity", "of": {"temperature_K": 300}, "method": {"name": "harmonic phonons by finite displacements in r²SCAN", "program": "Our DFT code for the forces and phonopy 4.13 for the interpolation, with our own scripts for the force constants and sums", "known_error": "In our tests of r²SCAN, 11 of 136 crystals with a measured structure had an imaginary mode, and in 7 crystals whose lowest mode was at 20i to 73i cm⁻¹, VASP's lay within 9 cm⁻¹ of it."}, "notes": ["Wavevectors q are in the reciprocal axes of the conventional cell. After ≡ comes the shortest equivalent one.", "The remaining notes are on the crystal's structure and ground state.", "r²SCAN puts Cu's and Ag's filled d levels too high, so such a compound's gap is typically 0.6 to 1.1 eV too narrow, and can close."], "structure": {"cell": {"a": 3.844, "b": 12.569, "c": 10.254}, "sites": [["Ca", "4c", 0, 0.246, 0.25], ["Y", "4a", 0, 0, 0], ["Cu", "4c", 0, 0.5231, 0.25], ["S", "4c", 0, 0.9144, 0.25], ["S", "8f", 0, 0.3599, 0.5764]], "relaxed_in": "r²SCAN", "starting_structure": "a calculated one, made by putting other elements into a structure from the Materials Project or the Crystallography Open Database and relaxing it with the learned potential PET-OMat"}, "values": {"conductivity_W_per_m_K": null}, "ground_state": {"method": "r²SCAN", "program": "our DFT code", "energy_above_hull_meV_per_atom": 0, "magnetic_order": "none"}, "notes_on_the_results": {"notes": ["No conductivity was calculated, since the Boltzmann equation needs every phonon to be real.", "There are imaginary modes at 1 of the 6 wavevectors that were calculated. The lowest calculated mode is 31i cm⁻¹ at the zone-boundary point q = (1, 0, 0) ≡ (0, 1, 0). It has 31% of its kinetic energy on Ca, 30% on S, 28% on Y and 11% on Cu, and moves the atoms mostly along c. Ca moves furthest. So the crystal would distort at 0 K, unless zero-point motion prevents it. Heat can make such a structure stable, which harmonic phonons can't show."]}, "run_times": {"this_property": ["Our DFT code, r²SCAN single point, 15 runs (12 atoms, 96 k-points): 17 to 42 s each on 4 vCPUs (AMD EPYC), summing to 8.6 min.", "Our DFT code, r²SCAN single point, 41 runs (24 atoms, 48 k-points): 17 to 28 s each on 16 vCPUs (AMD EPYC), summing to 15 min.", "Our DFT code, r²SCAN DFPT permittivity and Born charges with their ground state (12 atoms, 80 k-points, further k-points of its own for the field's response): 24 s on 16 vCPUs (AMD EPYC).", "phonopy, phonon spectrum and thermal properties from given force constants (12 atoms): 7 s on 4 vCPUs (Intel Xeon).", "phonopy, phonon density of states from given force constants (12 atoms): 3 s on 4 vCPUs (Intel Xeon).", "Together these used 4.7 vCPU-hours."]}}